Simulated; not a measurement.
{"formula": "ZrSe3", "space_group": "P2_1/m", "property": "dielectric response", "method": {"name": "r²SCAN perturbation theory for the field, and r²SCAN+rVV10 finite displacements for the vibrations, at 0 K", "program": "dft", "known_error": "In our tests against measurements, in r²SCAN, electronic permittivities over 5, in transition metals' compounds, were typically 16% too high (12 crystals), and static ones under 20 in those compounds were 13% off (10, mostly measured at room temperature)."}, "notes": ["In our tests on crystals that have gaps under 1.5 eV and no Pb or Bi, the electronic permittivity was up to 40% off.", "The indices and the reflectance, at normal incidence, hold well below the gap and above the vibrations, and the polarisability is by Clausius and Mossotti's relation. A single permittivity is a mean over directions, and the single index and the reflectance follow from the mean electronic permittivity. The principal indices are listed lowest first, and the birefringence is their spread.", "Tensors have x along a and y in the plane of a and b, and a Born tensor is that of the atom at its site's listed position, with a row for each direction of the field. An element's sites are numbered in the structure's order.", "The listed frequencies are harmonic, at Γ and transverse, with each degenerate set given once. Stability away from Γ wasn't calculated."], "caution": "The crystal's structure or ground state is in some doubt; see the notes after the results.", "values": {"static_permittivity": 12.5, "electronic_permittivity": 9.31, "ionic_permittivity": 3.21, "refractive_index": 3.05, "principal_refractive_indices": [2.527, 3.208, 3.353], "birefringence": 0.826, "reflectance_below_the_gap": 0.256, "electronic_polarisability_Å3_per_formula_unit": 16.9, "static_permittivity_tensor": [[13.3, 0, 0.03], [0, 17.4, 0], [0.03, 0, 6.87]], "electronic_permittivity_tensor": [[11.2, 0, -0.02], [0, 10.3, 0], [-0.02, 0, 6.39]], "born_charges_e": [{"site": "Zr", "mean": 3.36, "tensor": [[2.59, 0, 0.03], [0, 5.61, 0], [0.03, 0, 1.89]]}, {"site": "Se1", "mean": -0.78, "tensor": [[-0.44, 0, 0.09], [0, -1.54, 0], [-0.75, 0, -0.37]]}, {"site": "Se2", "mean": -0.7, "tensor": [[-0.07, 0, -0.11], [0, -1.6, 0], [0.74, 0, -0.43]]}, {"site": "Se3", "mean": -1.88, "tensor": [[-2.08, 0, -0.02], [0, -2.47, 0], [-0.02, 0, -1.09]]}], "infrared_active_frequencies_cm-1": [56, 67, 128, 136, 173, 189, 222, 250, 299], "permittivity_that_each_adds": [0.08, 0.02, 0.04, 0.27, 0.0, 2.3, 0.35, 0.07, 0.09], "other_optical_frequencies_cm-1": [48, 69, 71, 76, 107, 134, 176, 178, 184, 211, 228, 302], "highest_polar_longitudinal_frequency_cm-1": 306}, "measured": ["The measured highest Raman-active phonon that isn't an LO mode is 302 cm⁻¹, at 300 K, by Raman scattering (Xu et al., Micromachines, 2022).", "A measured frequency includes anharmonicity, which a harmonic one leaves out, and a mode that the measurement doesn't see can lie higher.", "Measured: highest zone-centre phonon 302 cm⁻¹ (monoclinic quasi-1D ZrSe3, 300 K, Raman scattering).", "Measured: highest zone-centre phonon 302 cm⁻¹ (298 K, Ag mode, Raman)."], "structure": {"cell": {"a": 5.438, "b": 3.762, "c": 9.494, "beta": 97.56}, "sites": [["Zr", "2e", 0.2144, 0.25, 0.3435], ["Se", "2e", 0.0445, 0.25, 0.8267], ["Se", "2e", 0.6141, 0.25, 0.8326], ["Se", "2e", 0.737, 0.25, 0.4456]], "relaxed_in": "r²SCAN+rVV10", "starting_structure": "a measured one from the Crystallography Open Database"}, "ground_state": {"method": "r²SCAN+rVV10", "program": "dft", "energy_above_hull_meV_per_atom": 0, "magnetic_order": "none"}, "notes_on_the_results": {"notes": ["Light that passes straight through the layers has indices of 3.208 and 3.353, which differ by 0.146.", "Of the 3.21 that the ions add to the mean permittivity, 2.30 comes from the vibration at 189 cm⁻¹ (kinetic energy 72% Zr and 28% Se), 0.35 from that at 222 cm⁻¹ (65% Zr and 35% Se) and 0.27 from that at 136 cm⁻¹ (100% Se). The polar vibrations' mean frequency, weighted by what each adds and taken over inverse squares, is 181 cm⁻¹. That leaves out those under 67 cm⁻¹, which together add only 0.08.", "The lowest optical vibration's kinetic energy is 96% Se, and the highest one's 87% Se and 13% Zr.", "The structure's symmetry forbids piezoelectricity.", "The remaining notes are on the crystal's structure and ground state.", "At its size, the gap in r²SCAN+rVV10 is typically 20 to 40% too narrow, by our tests, and can be under half the real one."]}, "run_times": {"this_property": ["r²SCAN+rVV10 finite-difference Γ-point phonons with their ground state (8 atoms, 120 k-points): 2.4 min on 16 vCPUs (AMD EPYC).", "r²SCAN DFPT permittivity and Born charges with their ground state (8 atoms, 120 k-points, 720-point k-mesh for the field's response in a reduced basis): 4.4 min on 16 vCPUs (Intel Xeon).", "Together these used 1.8 vCPU-hours."]}}